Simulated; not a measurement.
{"formula": "ScAl(BO3)2", "space_group": "R-3", "property": "elastic stiffness", "method": {"name": "r²SCAN, from the stresses under strains of about 1% with the atoms relaxed, at 0 K", "program": "dft", "known_error": "In our tests of r²SCAN on semiconductors and insulators without moments, the bulk modulus was typically 6% from the measured one (167 crystals), and the shear modulus 4%, mostly too high (57)."}, "notes": ["The constants are the independent ones, in Voigt's notation, with x along a and y in the plane of a and b.", "The first three moduli are a polycrystal's, as Hill's means of Reuss's and Voigt's bounds, and they give the sound speeds and the Debye temperature. The hydrostatic bulk modulus is a single crystal's, in the limit of zero pressure. The minimum conductivity is Cahill's estimate of what vibrations alone would carry in the same solid fully disordered, at high temperature, and isn't the crystal's.", "An elastically stable crystal can still have unstable vibrations.", "The remaining notes are on the crystal's structure and ground state.", "The gap in r²SCAN is typically 20 to 30% too narrow, by our tests."], "structure": {"cell": {"a": 4.603, "c": 14.594}, "sites": [["Sc", "3a", 0, 0, 0], ["Al", "3b", 0, 0, 0.5], ["B", "6c", 0, 0, 0.2425], ["O", "18f", 0.0226, 0.3097, 0.2443]], "relaxed_in": "r²SCAN", "starting_structure": "a calculated one, made by putting other elements into a structure from the Materials Project or the Crystallography Open Database and relaxing it with the learned potential PET-OMat"}, "values": {"bulk_modulus_GPa": 200, "shear_modulus_GPa": 112, "young_modulus_GPa": 284, "poisson_ratio": 0.26, "elastically_stable": true, "elastic_constants_GPa": {"C11": 434, "C12": 140, "C13": 109, "C33": 271, "C44": 95.0, "C14": 26.5, "C15": -24.8}, "density_g_per_cm3": 3.53, "hydrostatic_bulk_modulus_GPa": 194, "bulk_modulus_bounds_GPa": [194, 206], "shear_modulus_bounds_GPa": [105, 120], "universal_anisotropy_index": 0.75, "bulk_over_shear_modulus": 1.78, "young_moduli_along_x_y_z_GPa": [344, 344, 230], "linear_compressibilities_along_x_y_z_per_TPa": [1.23, 1.23, 2.7], "longitudinal_sound_speed_km_per_s": 9.96, "transverse_sound_speed_km_per_s": 5.64, "mean_sound_speed_km_per_s": 6.27, "debye_temperature_K": 900, "minimum_lattice_thermal_conductivity_W_per_m_K": 2.7}, "ground_state": {"method": "r²SCAN", "program": "dft", "energy_above_hull_meV_per_atom": 2, "magnetic_order": "none"}, "run_times": {"this_property": ["r²SCAN relaxation in a fixed cell for the elastic constants, 2 runs (10 atoms, 200 k-points, 4 steps): 7 to 10 s each on 16 vCPUs.", "r²SCAN relaxation in a fixed cell for the elastic constants, 2 runs (10 atoms, 200 k-points, 4 steps): 13 to 26 s each on 4 vCPUs.", "Together these used 7.1 vCPU-minutes."]}}